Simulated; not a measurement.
{"formula": "La7Ta3W4O30", "space_group": "P-1", "property": "Bader charges", "method": {"name": "r²SCAN, with Bader's analysis of the density", "program": "our DFT code", "known_error": "In our tests on over 100 crystals, our DFT code's and VASP's mean charges of an element differed by 0.01 e in the median, and by about 0.3 e at most, in perchlorates, where our DFT code's match a calculation with all the electrons."}, "notes": ["Sites are numbered by element in the order of the structure's list, and are given only where an element's atoms differ by 0.05 e or more.", "A Bader charge is not an oxidation state: in a salt it's usually smaller, and in an alloy it also counts how the atoms share the space.", "Our own script averages the atoms' charges, and gives any maximum of the density on a bond between two like atoms of a non-metal or metalloid to those atoms.", "The values leave out spin–orbit coupling.", "The remaining notes are on the crystal's structure and ground state.", "In a wide-gap oxide of Ti, V, Nb, Ta, Mo or W, the gap in r²SCAN is typically 0 to 15% below the measured edge of absorption, by our tests."], "values": {"mean_charges_e": {"La": 2.25, "Ta": 2.96, "W": 3.09, "O": -1.23}, "charges_of_unlike_sites_e": {"La1": 2.18, "La2": 2.27, "La3": 2.26, "La4": 2.27, "Ta1": 3.0, "Ta2": 2.94, "O1": -1.32, "O2": -1.14, "O3": -1.26, "O4": -1.28, "O5": -1.16, "O6": -1.33, "O7": -1.27, "O8": -1.15, "O9": -1.25, "O10": -1.15, "O11": -1.34, "O12": -1.25, "O13": -1.33, "O14": -1.15, "O15": -1.13}, "mean_basin_volumes_Å3": {"La": 17.5, "Ta": 9.3, "W": 9.0, "O": 13.2}}, "structure": {"cell": {"a": 6.871, "b": 10.127, "c": 10.136, "alpha": 114.91, "beta": 103.21, "gamma": 102.78}, "sites": [["La", "1a", 0, 0, 0], ["La", "2i", 0.1239, 0.5688, 0.7671], ["La", "2i", 0.3593, 0.2355, 0.8089], ["La", "2i", 0.4526, 0.8157, 0.5708], ["Ta", "1d", 0.5, 0, 0], ["Ta", "2i", 0.1491, 0.7867, 0.1714], ["W", "2i", 0.0213, 0.1692, 0.3798], ["W", "2i", 0.3599, 0.3824, 0.2127], ["O", "2i", 0.0107, 0.9487, 0.2254], ["O", "2i", 0.0288, 0.6539, 0.5234], ["O", "2i", 0.0541, 0.3345, 0.79], ["O", "2i", 0.0734, 0.283, 0.0591], ["O", "2i", 0.2078, 0.9527, 0.6093], ["O", "2i", 0.2165, 0.8623, 0.8266], ["O", "2i", 0.2125, 0.2258, 0.2818], ["O", "2i", 0.2476, 0.2021, 0.5365], ["O", "2i", 0.2626, 0.655, 0.0419], ["O", "2i", 0.2896, 0.537, 0.3388], ["O", "2i", 0.3626, 0.9668, 0.1418], ["O", "2i", 0.3886, 0.8641, 0.3499], ["O", "2i", 0.3936, 0.1767, 0.0374], ["O", "2i", 0.4027, 0.6152, 0.6593], ["O", "2i", 0.4937, 0.5176, 0.864]], "relaxed_in": "r²SCAN", "starting_structure": "a calculated one from the Materials Project"}, "ground_state": {"method": "r²SCAN", "program": "our DFT code", "energy_above_hull_meV_per_atom": 0, "magnetic_order": "none"}, "run_times": {"this_property": ["Our DFT code, r²SCAN single point with Bader charges (44 atoms, 96 k-points): 56 s on 16 vCPUs (AMD EPYC)."]}}